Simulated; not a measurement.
{"formula": "SrZrPt", "space_group": "P4/nmm", "property": "Bader charges", "method": {"name": "r²SCAN, with Bader's analysis of the density", "program": "our DFT code", "known_error": "In our tests on over 100 crystals, our DFT code's and VASP's mean charges of an element differed by 0.01 e in the median, and by about 0.3 e at most, in perchlorates, where our DFT code's match a calculation with all the electrons."}, "notes": ["A Bader charge is not an oxidation state: in a salt it's usually smaller, and in an alloy it also counts how the atoms share the space.", "Our own script averages the atoms' charges, and gives any maximum of the density on a bond between two like atoms of a non-metal or metalloid to those atoms.", "Electrons between the atoms, as in an electride, count as an atom's unless the density has a maximum there.", "The values leave out spin–orbit coupling."], "structure": {"origin_choice": 2, "cell": {"a": 4.76, "c": 7.298}, "sites": [["Sr", "2c", 0.25, 0.25, 0.3687], ["Zr", "2a", 0.75, 0.25, 0], ["Pt", "2c", 0.25, 0.25, 0.8253]], "relaxed_in": "r²SCAN", "starting_structure": "a calculated one from the Alexandria database"}, "values": {"mean_charges_e": {"Sr": 1.28, "Zr": 1.41, "Pt": -2.69}, "mean_basin_volumes_Å3": {"Sr": 23.0, "Zr": 17.0, "Pt": 42.7}}, "ground_state": {"method": "r²SCAN", "program": "our DFT code", "energy_above_hull_meV_per_atom": 25, "magnetic_order": "none"}, "run_times": {"this_property": ["Our DFT code, r²SCAN single point with Bader charges (6 atoms, 576 k-points): 17 s on 4 vCPUs (AMD EPYC)."]}}